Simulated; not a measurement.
{"formula": "MgPd2In", "space_group": "Fm-3m", "property": "relaxed structure and formation energy", "method": {"name": "r²SCAN", "program": "dft", "known_error": "On alloys and other crystals with few anions or none in our tests, it missed measured formation enthalpies by 0.05 eV per atom and volumes by 1.5% on average."}, "notes": ["A learned potential took the relaxation's first steps, and DFT finished it. No distortion of lower symmetry was looked for, except any that an order of spins or orbitals brings, so the crystal may be unstable against one.", "The hull is built from a list of measured and predicted phases of these elements, in the same method. Most of those were relaxed by a learned potential and then loosely by DFT, which in a few left the potential's cell as it was.", "In our tests the cohesive energies of 22 transition metals missed by 0.4 eV per atom on average, and a compound carries its elements' errors in proportion.", "The states at the Fermi level are averaged over about 0.1 eV.", "Our list of phases has no other structure of this formula, so none was compared.", "The relaxed crystal is itself among the listed phases, one from the Materials Project."], "values": {"formation_energy_eV_per_atom": -0.702, "energy_above_hull_meV_per_atom": 0, "cohesive_energy_eV_per_atom": 3.78, "band_gap_eV": 0.0, "states_at_fermi_level_per_eV_per_atom": 0.35, "unenhanced_sommerfeld_coefficient_mJ_per_K2_per_mol_of_atoms": 0.83, "density_g_per_cm3": 8.81, "volume_Å3_per_atom": 16.58, "magnetic_order": "none", "dimensions_of_bonding": 3, "is_polar": false, "nearest_neighbours_Å": {"Mg–Pd": 2.78, "Pd–In": 2.78}, "neighbours": {"Mg": "8 Pd at 2.78 Å and 6 In at 3.21 Å", "Pd": "4 In at 2.78 Å, 4 Mg at 2.78 Å and 6 Pd at 3.21 Å", "In": "8 Pd at 2.78 Å and 6 Mg at 3.21 Å"}, "lowest_mixture_of_other_formulas": [{"formula": "MgPd3In2", "space_group": "P-3m1", "share_of_atoms": 0.5, "formation_energy_eV_per_atom": -0.665, "structure_is_by_analogy": true}, {"formula": "Mg2Pd3In", "space_group": "P-3m1", "share_of_atoms": 0.5, "formation_energy_eV_per_atom": -0.709, "structure_is_from": "OQMD"}], "energy_above_that_mixture_meV_per_atom": -15}, "structure": {"cell": {"a": 6.425}, "sites": [["Mg", "4a", 0, 0, 0], ["Pd", "8c", 0.25, 0.25, 0.25], ["In", "4b", 0.5, 0.5, 0.5]], "relaxed_in": "r²SCAN", "before_relaxation": {"source": "a calculated one from the Open Quantum Materials Database", "space_group": "Fm-3m", "cell": {"a": 6.462}, "sites": [["Mg", "4a", 0, 0, 0], ["Pd", "8c", 0.25, 0.25, 0.25], ["In", "4b", 0.5, 0.5, 0.5]]}}, "notes_on_the_results": {"notes": ["The formation energy is relative to hcp Mg, fcc Pd (ferromagnetic in r²SCAN, unlike the real metal; the moments lower it by about 10 meV per atom) and tetragonal In.", "No lower state came from starting with parallel spins."]}, "run_times": {"relaxation_and_ground_state": ["The learned potential PET-MAD, first guess at the structure, which DFT may not use (4 atoms): 11 s on 4 vCPUs (AMD EPYC).", "r²SCAN single point, 4 runs (4 atoms): from 1 s (8×8×8 k-mesh, light settings) to 6 s (8×8×8 k-mesh, spin-polarised, light settings) on 4 vCPUs (AMD EPYC), summing to 12 s.", "r²SCAN relaxation, 2 runs (4 atoms, 4 steps): 6 s (8×8×8 k-mesh) and 17 s (15×15×15 k-mesh) on 4 vCPUs (AMD EPYC).", "r²SCAN single point with band energies (4 atoms, 9×9×9 k-mesh, bands at 132 k-points): 3 s on 4 vCPUs (AMD EPYC).", "Together these used 3.3 vCPU-minutes."]}}